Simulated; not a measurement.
{"formula": "VAuGa", "space_group": "P4/nmm", "property": "magnetic moments under pressure", "method": {"name": "r²SCAN, from cells of slightly less and more volume with the shape and atoms relaxed, at 0 K", "program": "dft", "known_error": "In our tests of r²SCAN on three strongly magnetic metals, the net moment's fall with pressure was within 12% of the measured one in two of them, but three times too small in YFe₂, and in 29 crystals whose d ln m/d ln V was 1 or more, another meta-GGA found no magnetic order in half, and typically differed by a factor of two in the rest."}, "notes": ["r²SCAN can give V, Cr or Mn moments that are too large, or that the real metal lacks, and may then make it far too soft. In one test, on ten metals in which a third or more of the atoms were of those elements and had at least 1 μB, three bulk moduli were 24 to 43% below the measured ones, and the rest within 18%.", "The values leave out spin–orbit coupling."], "caution": "The crystal's structure or ground state is in some doubt; see the notes after the results.", "structure": {"origin_choice": 2, "cell": {"a": 3.209, "c": 9.017}, "sites": [["V", "2c", 0.25, 0.25, 0.0664], ["Au", "2c", 0.25, 0.25, 0.3876], ["Ga", "2c", 0.25, 0.25, 0.7721]], "relaxed_in": "r²SCAN", "starting_structure": "a calculated one from the Alexandria database"}, "values": {"log_moment_slope_with_log_volume": 4.51, "hydrostatic_bulk_modulus_GPa": 116}, "ground_state": {"method": "r²SCAN", "program": "dft", "energy_above_hull_meV_per_atom": 40, "magnetic_order": "antiferromagnetic"}, "notes_on_the_results": {"notes": ["With 2% less and more volume (steps of 0.02 in ln V), and the shape and atoms relaxed, in the same magnetic order, the pressure changes by +2.43 and −2.22 GPa, which is a bulk modulus of 116 GPa. Each 1% of volume changes a by 0.41% and c by 0.19%.", "The integral of the spin density's size, which is 0.56 μB per atom, changes by −9.97% when squeezed and by +8.07% when stretched, so d ln m/d ln V is 4.51.", "The remaining notes are on the crystal's structure and ground state.", "Only some starts reach its moments, and DFT often gives such a metal moments that the real one lacks, so this one's may not be real.", "Against the structure on which the magnetic orders were first compared, the lowest one's relaxation strains the crystal by up to 1.2%."]}, "run_times": {"this_property": ["r²SCAN relaxation in a fixed cell, 5 runs (6 atoms, 968 k-points, spin-polarised): from 15 s (3 steps) to 34 s (4 steps) on 16 vCPUs (AMD EPYC), summing to 1.8 min."]}}